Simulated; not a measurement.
{"formula": "ZnInGaO4", "crystal": "ordered InGaZnO4", "space_group": "R3m", "property": "how much a point defect lowers the lattice thermal conductivity", "of": {"defect": "Y on Ga's site", "site": "3a (0, 0, 0.4313)", "charge": 0, "unpaired_electrons": 0, "guest's_distance_from_that_site_in_r²SCAN_Å": 0.05, "masses_amu": {"Y": 88.9, "Ga": 69.7}, "1e20_per_cm3_as_percent_of_the_atoms": 0.12}, "series": ["Defects on Ga's site in ordered InGaZnO4, at a charge of 0, as scatterers of heat", "Y on Ga's site in ordered InGaZnO4, at each charge, as a scatterer of heat", "Y on Ga's site in different crystals, at a charge of 0, as a scatterer of heat"], "method": {"programs": "VASP 6.6.1 for the forces, phono3py 4.13 for three-phonon scattering and the Boltzmann equation, FourPhonon 1.3 for four-phonon scattering, and our own scripts for the sum over the three lowest branches, isotope scattering (by Tamura's formula), relaxations, force constants and T-matrix", "steps": ["The defect's spin and starting structure were taken from a separate search of ours in VASP, among several structures.", "It was relaxed in r²SCAN in supercells of 63 and 175 sites, and from r²SCAN's structure in HSE06 and in PBEsol in 63, each at that method's own lattice constants. Its distances and stretching constants are given for the large supercell in r²SCAN, and for the small one in the other two.", "In each of those, force constants were calculated for the guest and its first neighbours, and for any far-moved or spin-bearing atoms and their neighbours, by moves of ±0.02 Å, with symmetry used for equivalent atoms. In r²SCAN's small supercell that was done for the nearest 15 atoms, out to about the second neighbours, and every method takes the outer ones' part from there. HSE06 and PBEsol take the change from the small supercell to the large one from r²SCAN. Further out, to about 9 Å, the change in the force constants comes from the defect's strain and the pure crystal's third-order constants.", "Each phonon's rate of scattering is the T-matrix's, which holds to all orders for one defect in an endless crystal (after Mingo and others, 2010). It's averaged over the defect's orientations, multiplied by the concentration, and added to the phonon's other rates. A rate that is given for a frequency is a weighted mean over the phonons within about 12% of it, each scaled to it as the fourth power (or within about 20% and as the square, for the pure crystal's). So near a sharp resonance it can be far from the rate at that very frequency. Mass and bonds interfere, so their separate parts don't add up to the whole. A resonance here is a frequency at which one scattering channel's phase shift rises through an odd multiple of π/2, where that channel scatters as strongly as it can. It may be sharp or very broad, and is counted only if the shift goes on by at least 0.1π before it falls back. The shifts are found with the crystal's spectrum smoothed over about 0.2% of its highest frequency, so a resonance that needs a sharper feature of that spectrum, such as a flat band's edge, isn't counted. In 200 tests on coarser grids of frequencies and wavevectors, 96% gave the same result within 3%. In the others the lowest resonance moved by up to 60%, or was found on only one grid.", "The pure crystal was relaxed in each method, at 0 K and with no thermal expansion. HSE06's was relaxed in r²SCAN with the hybrid's change in the forces and stress added, as found in a supercell of 63 atoms.", "Its harmonic force constants come from moving each atom by ±0.02 Å, in r²SCAN in a supercell of 224 atoms. HSE06's and PBEsol's are those, plus the method's own difference from r²SCAN in 63 atoms. Each supercell has one k-point, away from Γ, and a cutoff of 420 eV. The dipoles' long-range part has VASP's Born charges in PBEsol, and the electronic permittivity in r²SCAN from our DFT code. It's multiplied by 1.07 in HSE06 and 0.89 in PBEsol, as fitted to their distant force constants.", "Its third- and fourth-order constants were fitted to the forces in small, randomly shaken supercells, in r²SCAN and in PBEsol. HSE06 has no fit of its own. It takes r²SCAN's, with the third order multiplied by 0.97, the ratio of the two methods' cubic forces in one shaken supercell.", "The conductivity is the lattice's alone, with three-phonon, four-phonon and natural isotope scattering, and is a mean over directions unless one is named. Relaxation times were summed over a mesh of 4,761 wavevectors, except in the three lowest branches, which our own script summed over 6,000 distinct ones that crowd towards Γ. There the three- and four-phonon rates are interpolated, with the three-phonon ones near Γ calculated on meshes two and four times as fine. For longer waves than were calculated, both are taken to fall as the square of the frequency. What the full solution of the Boltzmann equation adds to the relaxation times' result was taken from a mesh of 729 wavevectors, and the tunnelling between branches was added."], "known_error": "This method missed our pass mark against measurements at 300 K. For 11 impurities that give few free carriers, r²SCAN's added thermal resistivity is typically off by a factor of 1.6, either way, where the mark was 1.5. The worst three are off by 2.5 to 3, and the conductivity itself typically by 22%. Of 21 pairs of their samples that differ clearly, 15 are in the right order. A twelfth impurity gave no result. No oxide is in that check. The change in the force constants is cut off beyond the nearest atoms, in every method alike. Against r²SCAN's own forces for a frozen sound wave, on ten dopants, that put the bonds' part of the scattering off by about 10% in the middle of the acoustic band, and by a typical factor of 1.5 (2.7 at worst) at the lowest frequencies tested, either way. Against published calculations of 12 defects, r²SCAN's added resistivity is within 40% for nine. For three shallow dopants it's about two to four times smaller than theirs, which we haven't explained."}, "results": {"r²SCAN": {"mean_conductivity_at_300_K_W_per_m_K": {"pure": 24.6, "1e17 per cm³": 24.6, "1e18 per cm³": 24.6, "1e19 per cm³": 24.3, "1e20 per cm³": 22.2, "1e21 per cm³": 16.1}, "defects_per_cm3_that_lower_it_by": {"a tenth": 1e+20, "half": "over 1e21"}, "with_1e20_defects_per_cm3": {"fall_at_300_K_percent": 9.7, "added_thermal_resistivity_at_300_K_m_K_per_kW": 4.4, "conductivity_at_300_K_with_part_of_the_scattering_W_per_m_K": {"the change of mass alone": 24.5, "the change of the bonds alone": 22.6}, "other_conductivities_W_per_m_K": {"across c, at 300 K": {"pure": 27.8, "with_defects": 24.7}, "along c, at 300 K": {"pure": 18.2, "with_defects": 17.2}, "at 200 K": {"pure": 43.5, "with_defects": 37.3}, "at 400 K": {"pure": 17.2, "with_defects": 16.0}, "at 600 K": {"pure": 10.6, "with_defects": 10.1}, "with boundaries that limit free paths to 20 nm, at 300 K": {"pure": 5.76, "with_defects": 5.24}, "with boundaries that limit free paths to 100 nm, at 300 K": {"pure": 10.4, "with_defects": 9.07}, "with boundaries that limit free paths to 1000 nm, at 300 K": {"pure": 17.0, "with_defects": 14.8}}, "below_which_half_of_the_heat_is_carried_by_relaxation_times_at_300_K": {"frequency_THz": {"pure": 1.7}, "free_path_nm": {"pure": 180}}, "mean_scattering_rates_of_phonons_at_300_K_per_ns": {"0.5 THz": {"by_the_defects": 0.005, "by_their_mass_alone": 0.00045, "by_their_bonds_alone": 0.0044, "in_the_pure_crystal": 1.8}, "1 THz": {"by_the_defects": 0.096, "by_their_mass_alone": 0.0074, "by_their_bonds_alone": 0.077, "in_the_pure_crystal": 8.0}, "1.5 THz": {"by_the_defects": 0.69, "by_their_mass_alone": 0.044, "by_their_bonds_alone": 0.5, "in_the_pure_crystal": 21}, "2 THz": {"by_the_defects": 5.6, "by_their_mass_alone": 0.12, "by_their_bonds_alone": 3.9, "in_the_pure_crystal": 37}, "3 THz": {"by_the_defects": 41, "by_their_mass_alone": 0.25, "by_their_bonds_alone": 35, "in_the_pure_crystal": 130}, "4 THz": {"by_the_defects": 41, "by_their_mass_alone": 2.3, "by_their_bonds_alone": 35, "in_the_pure_crystal": 170}}}, "lowest_resonance": {"frequency_THz": 2.5}, "the_guest's_neighbours": [{"to": "3 O", "distance_Å": 2.13, "stretching_constant_eV_per_Å2": 10.3}, {"to": "1 O", "distance_Å": 2.18, "stretching_constant_eV_per_Å2": 6.8}, {"to": "1 O", "distance_Å": 2.2, "stretching_constant_eV_per_Å2": 6.4}], "Ga's_neighbours_in_the_pure_crystal": [{"to": "3 O", "distance_Å": 1.92, "stretching_constant_eV_per_Å2": 7.7}, {"to": "1 O", "distance_Å": 1.95, "stretching_constant_eV_per_Å2": 5.6}, {"to": "1 O", "distance_Å": 1.97, "stretching_constant_eV_per_Å2": 5.3}], "principal_stiffnesses_against_moving_that_atom_alone_eV_per_Å2": {"Y": [19.1, 21.8, 21.8], "Ga in the pure crystal": [17.6, 20.7, 20.7]}}, "HSE06": {"mean_conductivity_at_300_K_W_per_m_K": {"pure": 25.5, "1e17 per cm³": 25.5, "1e18 per cm³": 25.5, "1e19 per cm³": 25.2, "1e20 per cm³": 23.2, "1e21 per cm³": 17.0}, "defects_per_cm3_that_lower_it_by": {"a tenth": 1.2e+20, "half": "over 1e21"}, "with_1e20_defects_per_cm3": {"fall_at_300_K_percent": 9.0, "added_thermal_resistivity_at_300_K_m_K_per_kW": 3.9, "conductivity_at_300_K_with_part_of_the_scattering_W_per_m_K": {"the change of mass alone": 25.3, "the change of the bonds alone": 23.6}, "other_conductivities_W_per_m_K": {"across c, at 300 K": {"pure": 28.7, "with_defects": 25.7}, "along c, at 300 K": {"pure": 19.1, "with_defects": 18.1}, "at 200 K": {"pure": 44.8, "with_defects": 38.8}, "at 400 K": {"pure": 17.8, "with_defects": 16.6}, "at 600 K": {"pure": 11.0, "with_defects": 10.5}, "with boundaries that limit free paths to 20 nm, at 300 K": {"pure": 5.88, "with_defects": 5.38}, "with boundaries that limit free paths to 100 nm, at 300 K": {"pure": 10.7, "with_defects": 9.4}, "with boundaries that limit free paths to 1000 nm, at 300 K": {"pure": 17.4, "with_defects": 15.3}}, "below_which_half_of_the_heat_is_carried_by_relaxation_times_at_300_K": {"frequency_THz": {"pure": 1.7}, "free_path_nm": {"pure": 180}}, "mean_scattering_rates_of_phonons_at_300_K_per_ns": {"0.5 THz": {"by_the_defects": 0.0042, "by_their_mass_alone": 0.00042, "by_their_bonds_alone": 0.0036, "in_the_pure_crystal": 1.7}, "1 THz": {"by_the_defects": 0.077, "by_their_mass_alone": 0.0069, "by_their_bonds_alone": 0.062, "in_the_pure_crystal": 8.2}, "1.5 THz": {"by_the_defects": 0.53, "by_their_mass_alone": 0.041, "by_their_bonds_alone": 0.38, "in_the_pure_crystal": 20}, "2 THz": {"by_the_defects": 3.6, "by_their_mass_alone": 0.11, "by_their_bonds_alone": 2.5, "in_the_pure_crystal": 35}, "3 THz": {"by_the_defects": 38, "by_their_mass_alone": 0.2, "by_their_bonds_alone": 33, "in_the_pure_crystal": 120}, "4 THz": {"by_the_defects": 39, "by_their_mass_alone": 2.4, "by_their_bonds_alone": 31, "in_the_pure_crystal": 170}}}, "lowest_resonance": {"frequency_THz": 3.9}, "the_guest's_neighbours": [{"to": "3 O", "distance_Å": 2.11, "stretching_constant_eV_per_Å2": 10.9}, {"to": "1 O", "distance_Å": 2.17, "stretching_constant_eV_per_Å2": 6.9}, {"to": "1 O", "distance_Å": 2.18, "stretching_constant_eV_per_Å2": 6.6}], "Ga's_neighbours_in_the_pure_crystal": [{"to": "3 O", "distance_Å": 1.91, "stretching_constant_eV_per_Å2": 7.0}, {"to": "2 O", "distance_Å": 1.96, "stretching_constant_eV_per_Å2": 4.8}], "principal_stiffnesses_against_moving_that_atom_alone_eV_per_Å2": {"Y": [19.4, 22.3, 22.3], "Ga in the pure crystal": [17.0, 20.2, 20.2]}}, "PBEsol": {"mean_conductivity_at_300_K_W_per_m_K": {"pure": 23.3, "1e17 per cm³": 23.3, "1e18 per cm³": 23.3, "1e19 per cm³": 23.0, "1e20 per cm³": 21.2, "1e21 per cm³": 15.6}, "defects_per_cm3_that_lower_it_by": {"a tenth": 1.2e+20, "half": "over 1e21"}, "with_1e20_defects_per_cm3": {"fall_at_300_K_percent": 8.9, "added_thermal_resistivity_at_300_K_m_K_per_kW": 4.2, "conductivity_at_300_K_with_part_of_the_scattering_W_per_m_K": {"the change of mass alone": 23.2, "the change of the bonds alone": 21.6}, "other_conductivities_W_per_m_K": {"across c, at 300 K": {"pure": 26.2, "with_defects": 23.6}, "along c, at 300 K": {"pure": 17.5, "with_defects": 16.6}, "at 200 K": {"pure": 41.0, "with_defects": 35.6}, "at 400 K": {"pure": 16.3, "with_defects": 15.2}, "at 600 K": {"pure": 10.2, "with_defects": 9.74}, "with boundaries that limit free paths to 20 nm, at 300 K": {"pure": 5.48, "with_defects": 5.01}, "with boundaries that limit free paths to 100 nm, at 300 K": {"pure": 9.81, "with_defects": 8.67}, "with boundaries that limit free paths to 1000 nm, at 300 K": {"pure": 16.0, "with_defects": 14.2}}, "below_which_half_of_the_heat_is_carried_by_relaxation_times_at_300_K": {"frequency_THz": {"pure": 1.6}, "free_path_nm": {"pure": 190}}, "mean_scattering_rates_of_phonons_at_300_K_per_ns": {"0.5 THz": {"by_the_defects": 0.005, "by_their_mass_alone": 0.00049, "by_their_bonds_alone": 0.0043, "in_the_pure_crystal": 1.9}, "1 THz": {"by_the_defects": 0.097, "by_their_mass_alone": 0.0081, "by_their_bonds_alone": 0.077, "in_the_pure_crystal": 8.4}, "1.5 THz": {"by_the_defects": 0.7, "by_their_mass_alone": 0.048, "by_their_bonds_alone": 0.5, "in_the_pure_crystal": 22}, "2 THz": {"by_the_defects": 6.5, "by_their_mass_alone": 0.13, "by_their_bonds_alone": 4.6, "in_the_pure_crystal": 40}, "3 THz": {"by_the_defects": 37, "by_their_mass_alone": 0.34, "by_their_bonds_alone": 29, "in_the_pure_crystal": 120}, "4 THz": {"by_the_defects": 41, "by_their_mass_alone": 3.7, "by_their_bonds_alone": 38, "in_the_pure_crystal": 190}}}, "lowest_resonance": {"frequency_THz": 2.4}, "the_guest's_neighbours": [{"to": "3 O", "distance_Å": 2.11, "stretching_constant_eV_per_Å2": 10.9}, {"to": "1 O", "distance_Å": 2.17, "stretching_constant_eV_per_Å2": 6.6}, {"to": "1 O", "distance_Å": 2.19, "stretching_constant_eV_per_Å2": 6.3}], "Ga's_neighbours_in_the_pure_crystal": [{"to": "3 O", "distance_Å": 1.91, "stretching_constant_eV_per_Å2": 6.9}, {"to": "1 O", "distance_Å": 1.96, "stretching_constant_eV_per_Å2": 5.1}, {"to": "1 O", "distance_Å": 1.97, "stretching_constant_eV_per_Å2": 4.8}], "principal_stiffnesses_against_moving_that_atom_alone_eV_per_Å2": {"Y": [18.0, 21.3, 21.3], "Ga in the pure crystal": [16.3, 19.0, 19.0]}}}, "agreement": "At 300 K, 1e20 of these defects per cm³ lower the mean conductivity by 9.7% in r²SCAN, 9% in HSE06 and 8.9% in PBEsol. So the methods agree closely on the added resistivity, whose largest value is 1.13 times the smallest. Beside that of the Ga that it replaces, the guest's mean stiffness is 6% higher in r²SCAN, 12% higher in HSE06 and 12% higher in PBEsol. In every method the change of the bonds alone scatters more than that of mass. The lowest resonance is at 2.5 THz in r²SCAN, 3.9 THz in HSE06 and 2.4 THz in PBEsol.", "structure": {"host": {"cell_in_Å": {"r²SCAN": {"a": 3.317, "c": 25.809}, "HSE06": {"a": 3.313, "c": 25.837}, "PBEsol": {"a": 3.317, "c": 25.791}}, "sites_in_r²SCAN": [["Zn", "3a", 0.0, 0.0, -0.0004], ["In", "3a", 0.0, 0.0, 0.2153], ["Ga", "3a", 0.0, 0.0, 0.4313], ["O", "3a", 0.0, 0.0, 0.0973], ["O", "3a", 0.0, 0.0, 0.3548], ["O", "3a", 0.0, 0.0, 0.507], ["O", "3a", 0.0, 0.0, 0.9232]], "starting_structure": "a calculated one from the Materials Project"}, "the_guest's_place_in_r²SCAN_as_fractions_of_the_cell": [0.0, 0.0, 0.429], "nearby_atoms_in_r²SCAN_in_Å_from_the_guest_with_x_along_a_and_y_in_the_plane_of_a_and_b": [["Y", 0.0, 0.0, 0.0], ["O", -1.84, 1.06, 0.01], ["O", 0.0, -2.13, 0.01], ["O", 1.84, 1.06, 0.01], ["O", 0.0, 0.0, 2.18], ["O", 0.0, 0.0, -2.2], ["Zn", -1.71, 0.99, -2.54], ["Zn", 0.0, -1.98, -2.54], ["Zn", 1.71, 0.99, -2.54], ["Ga", 1.69, -2.94, 0.05], ["Ga", 1.7, 2.93, 0.05], ["Ga", -1.7, 2.93, 0.05], ["Ga", 3.39, 0.01, 0.05], ["Ga", -3.39, 0.01, 0.05], ["Ga", -1.69, -2.94, 0.05]]}, "notes": {"on all the methods": ["These values are for this defect alone, spread at random, with no clusters or precipitates. The higher concentrations may be far more than the crystal can dissolve.", "Spin–orbit coupling is left out.", "In r²SCAN, the added resistivity at 1e20 per cm³ changes by 0.16% without the finest mesh of wavevectors, by relaxation times, and by 0.8% if the second neighbours' own force constants come from the strain alone.", "The real material's atoms are disordered, which scatters phonons strongly. This ordered model conducts much better, so a defect lowers its conductivity by a larger share.", "The pure crystal's own force constants and scattering rates were calculated once beforehand, in 1,491 core-hours, which the runs below leave out."]}, "run_times": ["r²SCAN relaxation in VASP (63 atoms): 863 s on 16 vCPUs (Intel Xeon).", "r²SCAN force constants in VASP, 2 runs (63 atoms): 698 to 2,361 s each on 16 vCPUs (AMD EPYC, Intel Xeon).", "the change in the force constants, and the supercell's stability, 4 runs: 1 s each on 4 vCPUs (AMD EPYC, Intel Xeon).", "r²SCAN relaxation in VASP (175 atoms): 2,348 s on 32 vCPUs (AMD EPYC).", "r²SCAN force constants in VASP, 4 runs (175 atoms): 2,454 to 4,781 s each on 32 vCPUs (AMD EPYC).", "the T-matrix, and the Boltzmann equation in phono3py, 3 runs: 286 to 290 s each on 16 vCPUs (AMD EPYC).", "the scattering's phase shifts, for any resonances, 3 runs: 62 to 77 s each on 16 vCPUs (AMD EPYC, Intel Xeon).", "HSE06 relaxation in VASP (63 atoms): 1,599 s on 16 vCPUs (AMD EPYC).", "HSE06 force constants in VASP, 4 runs (63 atoms): 1,771 to 2,299 s each on 16 vCPUs (AMD EPYC).", "PBEsol relaxation in VASP (63 atoms): 284 s on 16 vCPUs (Intel Xeon).", "PBEsol force constants in VASP (63 atoms): 1,087 s on 16 vCPUs (AMD EPYC)."]}